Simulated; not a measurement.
{"series": "Co(CH2CHCH2)(CO)3* → Co(CO)3* + CH2CHCH2*, on the clean faces of conductors", "what_changes": "the face", "about": "These values are gathered from the members' own records, and the series may have further members that aren't given here. A pair of members is compared in the methods that have both. The methods disagree on it if two put it in opposite orders, each by more than any stated margin, and it's otherwise too close to tell if one is within that margin. Signs are counted likewise. A percentage is null where the mean size is within the margin. Agreement between methods doesn't show that they're right.", "quantities": [{"quantity": "the reaction's energy, in eV", "methods_and_checks": ["Plane-wave PAW DFT. rev-vdW-DF2 made the structures and vibrations, from starts that learned potentials proposed, and r²SCAN+rVV10, optB88-vdW and RPBE are single points on those structures. optB88-vdW is close kin to rev-vdW-DF2, so their agreement shows little, and RPBE has no dispersion, so it binds large fragments too weakly. A star marks what is adsorbed. Each fragment is alone in its cell on a clean face, where a film that grows is crowded and rough. Energies are electronic, with no zero-point energy unless they say so. Against 9 binding energies of H, O and small molecules on Ru, Rh and Ir, derived from measurements, the mean absolute error was 0.33 eV (29% of the mean size) in rev-vdW-DF2, 0.49 (43%) in r²SCAN+rVV10, 0.33 (29%) in optB88-vdW and 0.29 (25%) in RPBE. In rev-vdW-DF2, all of them were too strong. RPBE's error is mostly that of NH₃ and two alkanes, which it binds too weakly or not at all. In rev-vdW-DF2, 7 differences between them of over 0.2 eV (0.61 on average) were 25% off, and 100% had the right sign. So rev-vdW-DF2 missed our pass mark (0.2 eV and 25%, with differences under 50% off and 85% right in sign). Trends between faces are barely tested. No measured case had a halogen, a precursor or a large ligand, or was on Mo or a compound. In all 26 whole reactions that were checked against tabulated enthalpies (of metal halides, carbonyls and RuO₄), all four methods put the way from the gaseous precursor to the film too far uphill, by a mean 1.6 to 1.9 eV a molecule (47% to 57% of the mean size). Their spread doesn't show this error, and how it's shared among the steps is unknown."], "members": [{"member": "Co(0001)", "note": "Co(CH2CHCH2)(CO)3* has a ligand that touches its Co only by another atom than the usual C, which is 2.51 Å away. Co(CH2CHCH2)(CO)3* changes the cell's moment by -3.0 μB in rev-vdW-DF2, but by +0.1 in r²SCAN+rVV10, so their magnetic states may differ. Co(CO)3* has a ligand that touches its Co only by another atom than the usual C, which is 2.59 Å away. Co(CO)3* has a ligand that touches its Co only by another atom than the usual C, which is 2.38 Å away.", "rev-vdW-DF2": -0.56, "r²SCAN+rVV10": -0.93, "optB88-vdW": -0.45, "RPBE": -0.43}, {"member": "CoAl(110)", "note": "Co(CH2CHCH2)(CO)3* is taken as it lands from the gas, with no full bond from its Co to the slab. A form with one may be much lower, and may be the one in which it lands on another face.", "rev-vdW-DF2": -3.07, "r²SCAN+rVV10": -3.22, "optB88-vdW": -2.99, "RPBE": -2.49}, {"member": "CoSi(100)", "note": "Co(CH2CHCH2)(CO)3* has a moment, but r²SCAN+rVV10 would make the whole slab a magnet. So that method ran without spin, and its energy includes rev-vdW-DF2's change with spin, of -0.00 eV.", "rev-vdW-DF2": -1.66, "r²SCAN+rVV10": -1.7, "optB88-vdW": -1.68, "RPBE": -1.93}, {"member": "CoSi₂(110)", "note": "Co(CH2CHCH2)(CO)3* is taken as it lands from the gas, with no full bond from its Co to the slab. A form with one may be much lower, and may be the one in which it lands on another face. ", "rev-vdW-DF2": -2.6, "r²SCAN+rVV10": -3.02, "optB88-vdW": -2.37, "RPBE": -2.06}, {"member": "CoSi₂(111)", "note": "Co(CH2CHCH2)(CO)3* is taken as it lands from the gas, with no full bond from its Co to the slab. A form with one may be much lower, and may be the one in which it lands on another face. ", "rev-vdW-DF2": -1.64, "r²SCAN+rVV10": -1.95, "optB88-vdW": -1.43, "RPBE": -1.09}]}, {"quantity": "the barrier, as the rise from the reactants to the highest of them, the top and the products, in eV"}]}